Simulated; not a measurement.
{"formula": "Li2Cu2O(SO4)2", "space_group": "P4_2", "property": "phonon spectrum", "method": {"name": "harmonic phonons by finite displacements in r²SCAN", "program": "The DFT code for the forces and phonopy 4.13 for the dynamical matrices, with our own scripts for the force constants, their interpolation and the sums", "known_error": "In our tests of r²SCAN on magnetic insulators, mostly with a U, the highest optical frequency at Γ, without any longitudinal shift, was typically 1% from the measured one and at worst 35% (17 crystals), and the entropy, which lacks the spins' part, up to 22% too low (4). Those tests had phonopy's usual interpolation, and not this one, which hasn't been tested against measurement. It's least sure for the softest sound waves, which it can make too stiff or too soft, and so for the displacements, above all in layers, chains or molecules."}, "notes": ["The force constants are from frozen waves at 6 distinct wavevectors, on a superlattice that is at least 10 Å across.", "The LO–TO splitting is from Born charges and ε∞ found by perturbation theory with PBEsol+U, on the crystal as relaxed in PBEsol+U, with a U of 7 eV on Cu, so the longitudinal modes and the highest frequency are less sure than the rest.", "The sums over the modes are given whether or not the crystal survives to each temperature, and leave out anharmonicity, thermal expansion and the spins' part.", "An instability between the calculated wavevectors could be missed, as could a weak one to a uniform strain.", "The Debye temperature is that of a Debye spectrum with the same mean frequency, and can lie far from the usual one, which rests on the sound waves.", "The remaining notes are on the crystal's structure and ground state.", "r²SCAN can choose the wrong magnetic order, or give one to a crystal that really has none."], "caution": "The crystal's structure or ground state is in some doubt; see the notes after the results.", "structure": {"cell": {"a": 8.313, "c": 5.072}, "sites": [["Li", "2a", 0, 0, 0], ["Li", "2c", 0, 0.5, 0.2257], ["Cu", "4d", 0.338, 0.4348, 0.2338], ["S", "4d", 0.18, 0.2741, 0.7377], ["O", "2b", 0.5, 0.5, 0.4856], ["O", "4d", 0.0398, 0.1658, 0.7507], ["O", "4d", 0.1698, 0.3657, 0.4855], ["O", "4d", 0.17, 0.3905, 0.9613], ["O", "4d", 0.1846, 0.669, 0.2521]], "relaxed_in": "r²SCAN", "starting_structure": "a calculated one from the Materials Cloud three-dimensional crystals database, as copied in the data set Massive Atomic Diversity"}, "values": {"has_imaginary_modes": false, "highest_frequency_cm-1": 1234, "optical_frequencies_at_gamma_cm-1": [38, 38, 42, 64, 86, 107, 107, 115, 115, 118, 120, 133, 143, 143, 144, 155, 164, 177, 177, 178, 180, 180, 185, 189, 192, 208, 221, 221, 225, 226, 226, 229, 271, 271, 288, 308, 335, 352, 352, 390, 390, 402, 402, 436, 436, 439, 440, 445, 473, 473, 486, 494, 499, 499, 514, 536, 536, 565, 599, 606, 606, 613, 613, 615, 623, 632, 656, 658, 663, 663, 686, 1006, 1008, 1008, 1010, 1028, 1028, 1033, 1036, 1116, 1116, 1130, 1135, 1189, 1189, 1224, 1228], "frequencies_at_zone_boundary_cm-1": {"X": [24, 33, 41, 55, 55, 59, 71, 75, 89, 104, 120, 121, 126, 130, 141, 142, 152, 153, 159, 159, 164, 166, 172, 177, 178, 179, 180, 192, 194, 198, 220, 224, 224, 243, 267, 281, 282, 292, 310, 319, 351, 364, 402, 405, 407, 407, 413, 422, 437, 437, 468, 476, 488, 491, 494, 496, 512, 520, 525, 536, 573, 601, 604, 610, 613, 614, 617, 621, 630, 652, 654, 666, 675, 685, 1005, 1008, 1009, 1011, 1027, 1027, 1034, 1035, 1122, 1125, 1133, 1159, 1192, 1212, 1227, 1234], "M": [34, 38, 38, 64, 66, 66, 77, 98, 98, 100, 109, 118, 118, 122, 134, 136, 138, 156, 156, 161, 161, 169, 174, 175, 181, 181, 184, 184, 198, 212, 214, 234, 234, 247, 268, 268, 274, 278, 328, 328, 344, 380, 391, 391, 403, 403, 436, 436, 438, 438, 450, 474, 474, 482, 494, 498, 498, 510, 532, 532, 587, 603, 607, 607, 614, 615, 615, 619, 632, 645, 665, 669, 669, 684, 1006, 1008, 1008, 1012, 1027, 1027, 1035, 1035, 1120, 1120, 1138, 1168, 1206, 1211, 1211, 1227], "A": [48, 57, 86, 86, 100, 105, 115, 115, 119, 119, 137, 139, 146, 146, 150, 163, 163, 165, 169, 175, 177, 177, 180, 186, 186, 192, 200, 202, 205, 205, 224, 224, 254, 259, 268, 268, 271, 271, 309, 309, 345, 345, 388, 390, 427, 427, 428, 428, 445, 449, 459, 465, 486, 491, 491, 504, 509, 518, 540, 540, 582, 582, 597, 597, 598, 598, 618, 623, 635, 635, 660, 664, 665, 665, 997, 997, 998, 998, 1076, 1079, 1081, 1081, 1108, 1108, 1127, 1127, 1202, 1202, 1202, 1206], "Z": [73, 76, 84, 90, 97, 97, 111, 111, 128, 128, 134, 143, 146, 150, 151, 151, 159, 159, 165, 165, 173, 180, 185, 186, 187, 187, 210, 212, 212, 215, 233, 233, 235, 248, 263, 264, 264, 264, 317, 317, 341, 343, 387, 387, 430, 430, 430, 435, 439, 442, 460, 470, 485, 495, 495, 501, 506, 518, 539, 539, 575, 575, 595, 597, 604, 604, 620, 623, 639, 639, 656, 658, 667, 667, 997, 997, 997, 998, 1073, 1076, 1085, 1085, 1105, 1110, 1148, 1148, 1184, 1184, 1207, 1207], "R": [74, 75, 81, 82, 98, 100, 109, 112, 124, 125, 141, 142, 147, 148, 149, 150, 158, 162, 168, 171, 177, 181, 184, 188, 192, 196, 201, 203, 203, 209, 215, 222, 248, 248, 260, 265, 284, 286, 302, 306, 345, 347, 387, 391, 425, 431, 431, 436, 449, 453, 456, 460, 476, 494, 495, 505, 505, 514, 541, 544, 578, 578, 590, 596, 603, 605, 619, 624, 637, 639, 655, 662, 663, 670, 997, 997, 998, 998, 1073, 1077, 1082, 1085, 1106, 1108, 1129, 1148, 1186, 1201, 1203, 1206]}, "dispersion_cm-1": {"(ζ, 0, 0)": {"ζ = 0": [0, 0, 0, 38, 38, 42, 65, 86, 107, 108, 115, 115, 118, 120, 133, 143, 144, 145, 155, 164, 177, 177, 178, 180, 180, 185, 189, 192, 208, 221, 225, 226, 226, 229, 234, 271, 288, 293, 308, 335, 352, 358, 390, 390, 402, 413, 435, 437, 439, 440, 445, 473, 486, 494, 498, 499, 514, 518, 536, 538, 565, 599, 606, 608, 613, 613, 615, 623, 632, 655, 658, 663, 669, 686, 1006, 1008, 1009, 1010, 1028, 1028, 1033, 1036, 1116, 1130, 1135, 1155, 1189, 1224, 1225, 1228], "ζ = 1/4*": [18, 28, 37, 40, 44, 53, 64, 76, 103, 108, 114, 119, 124, 127, 135, 139, 146, 151, 155, 164, 172, 176, 176, 177, 179, 182, 183, 190, 208, 208, 215, 223, 226, 240, 251, 275, 289, 300, 300, 328, 351, 361, 394, 397, 403, 413, 421, 431, 438, 438, 458, 475, 488, 492, 496, 497, 513, 519, 530, 537, 569, 600, 605, 609, 613, 614, 615, 622, 631, 653, 656, 665, 672, 686, 1006, 1008, 1009, 1010, 1027, 1028, 1033, 1036, 1118, 1128, 1134, 1157, 1190, 1217, 1227, 1231], "ζ = 1/2": [24, 33, 41, 55, 55, 59, 71, 75, 89, 104, 120, 121, 126, 130, 141, 142, 152, 153, 159, 159, 164, 166, 172, 177, 178, 179, 180, 192, 194, 198, 220, 224, 224, 243, 267, 281, 282, 292, 310, 319, 351, 364, 402, 405, 407, 407, 413, 422, 437, 437, 468, 476, 488, 491, 494, 496, 512, 520, 525, 536, 573, 601, 604, 610, 613, 614, 617, 621, 630, 652, 654, 666, 675, 685, 1005, 1008, 1009, 1011, 1027, 1027, 1034, 1035, 1122, 1125, 1133, 1159, 1192, 1212, 1227, 1234]}, "(ζ, ζ, 0)": {"ζ = 0": [0, 0, 0, 38, 38, 42, 65, 86, 107, 108, 115, 115, 118, 120, 133, 143, 144, 145, 155, 164, 177, 177, 178, 180, 180, 185, 189, 192, 208, 221, 225, 226, 226, 229, 234, 271, 288, 293, 308, 335, 352, 358, 390, 390, 402, 413, 435, 437, 439, 440, 445, 473, 486, 494, 498, 499, 514, 518, 536, 538, 565, 599, 606, 608, 613, 613, 615, 623, 632, 655, 658, 663, 669, 686, 1006, 1008, 1009, 1010, 1028, 1028, 1033, 1036, 1116, 1130, 1135, 1155, 1189, 1224, 1225, 1228], "ζ = 1/4*": [25, 38, 39, 41, 58, 63, 64, 75, 102, 107, 109, 121, 127, 130, 133, 139, 142, 155, 158, 164, 167, 172, 176, 177, 177, 180, 183, 183, 199, 211, 219, 221, 231, 242, 258, 270, 282, 294, 316, 327, 347, 368, 390, 403, 406, 412, 413, 435, 438, 438, 458, 475, 489, 491, 495, 498, 500, 512, 533, 535, 578, 601, 606, 608, 613, 614, 615, 621, 631, 649, 659, 669, 670, 686, 1006, 1008, 1009, 1011, 1027, 1027, 1034, 1036, 1119, 1126, 1135, 1161, 1195, 1219, 1221, 1227], "ζ = 1/2": [34, 38, 38, 64, 66, 66, 77, 98, 98, 100, 109, 118, 118, 122, 134, 136, 138, 156, 156, 161, 161, 169, 174, 175, 181, 181, 184, 184, 198, 212, 214, 234, 234, 247, 268, 268, 274, 278, 328, 328, 344, 380, 391, 391, 403, 403, 436, 436, 438, 438, 450, 474, 474, 482, 494, 498, 498, 510, 532, 532, 587, 603, 607, 607, 614, 615, 615, 619, 632, 645, 665, 669, 669, 684, 1006, 1008, 1008, 1012, 1027, 1027, 1035, 1035, 1120, 1120, 1138, 1168, 1206, 1211, 1211, 1227]}, "(0, 0, ζ)": {"ζ = 0": [0, 0, 0, 38, 38, 44, 65, 86, 107, 107, 115, 115, 119, 120, 133, 143, 143, 145, 155, 172, 177, 177, 180, 180, 185, 188, 189, 192, 221, 221, 225, 226, 226, 229, 235, 271, 271, 288, 308, 335, 352, 352, 390, 390, 402, 402, 435, 435, 439, 440, 448, 473, 473, 486, 499, 499, 513, 533, 536, 536, 565, 599, 606, 606, 613, 613, 615, 631, 632, 656, 658, 663, 663, 686, 1006, 1008, 1008, 1010, 1028, 1028, 1036, 1116, 1116, 1130, 1130, 1138, 1189, 1189, 1224, 1228], "ζ = 1/4*": [43, 43, 68, 91, 93, 102, 111, 112, 114, 119, 122, 128, 135, 142, 145, 145, 148, 155, 156, 164, 165, 173, 174, 183, 183, 193, 194, 200, 208, 211, 211, 216, 245, 249, 257, 258, 271, 295, 308, 314, 344, 347, 393, 394, 414, 415, 432, 434, 438, 439, 463, 474, 479, 490, 496, 504, 510, 519, 529, 539, 558, 598, 600, 601, 604, 616, 619, 631, 636, 643, 659, 659, 661, 679, 1000, 1002, 1002, 1004, 1052, 1053, 1054, 1112, 1113, 1114, 1136, 1148, 1186, 1186, 1214, 1216], "ζ = 1/2": [73, 76, 84, 90, 97, 97, 111, 111, 128, 128, 134, 143, 146, 150, 151, 151, 159, 159, 165, 165, 173, 180, 185, 186, 187, 187, 210, 212, 212, 215, 233, 233, 235, 248, 263, 264, 264, 264, 317, 317, 341, 343, 387, 387, 430, 430, 430, 435, 439, 442, 460, 470, 485, 495, 495, 501, 506, 518, 539, 539, 575, 575, 595, 597, 604, 604, 620, 623, 639, 639, 656, 658, 667, 667, 997, 997, 997, 998, 1073, 1076, 1085, 1085, 1105, 1110, 1148, 1148, 1184, 1184, 1207, 1207]}}, "density_of_states": {"bin_width_cm-1": 100, "percent_of_modes": [7, 24, 11, 6, 13, 8, 12, 0, 0, 2, 7, 6, 3]}, "mean_frequency_cm-1": 469, "mean_frequency_by_element_cm-1": {"Li": 353, "Cu": 205, "S": 684, "O": 506}, "debye_temperature_of_the_mean_frequency_K": 900, "widest_gap_cm-1": 310, "branch_groups": [{"branches": 42, "range_cm-1": [0, 380], "kinetic_energy_percent": {"O": 49, "Cu": 26, "Li": 16}}, {"branches": 32, "range_cm-1": [387, 687], "kinetic_energy_percent": {"O": 71, "Li": 17}}, {"branches": 4, "range_cm-1": [997, 1012], "kinetic_energy_percent": {"O": 95}}, {"branches": 8, "range_cm-1": [1027, 1168], "kinetic_energy_percent": {"O": 58, "S": 41}}, {"branches": 4, "range_cm-1": [1184, 1234], "kinetic_energy_percent": {"O": 57, "S": 43}}], "zero_point_energy_meV_per_atom": 87.3, "vibrational_free_energy_meV_per_atom": {"50 K": 87, "100 K": 85, "200 K": 77, "298 K": 61, "600 K": -17, "1000 K": -173}, "vibrational_entropy_J_per_K_mol_atoms": {"50 K": 1.4, "100 K": 4.9, "200 K": 11.9, "298 K": 17.9, "600 K": 31.5, "1000 K": 43.1}, "isochoric_heat_capacity_J_per_K_mol_atoms": {"50 K": 3.0, "100 K": 7.3, "200 K": 13.1, "298 K": 16.7, "600 K": 21.7, "1000 K": 23.6}, "isochoric_specific_heat_at_298_K_J_per_g_K": 0.719, "mean_on_site_force_constant_N_per_m": {"Li": 61, "Cu": 211, "S": 1230, "O": 352}, "rms_displacement_along_one_axis_at_298_K_Å": {"Li": 0.146, "Cu": 0.091, "S": 0.088, "O": 0.121}, "rms_displacement_along_one_axis_at_0_K_Å": {"Li": 0.094, "Cu": 0.043, "S": 0.043, "O": 0.064}, "rms_displacement_by_axis_at_298_K_Å": {"Li": {"c": 0.163, "perpendicular to c": 0.137}, "Cu": {"c": 0.083, "perpendicular to c": 0.094}, "S": {"c": 0.087, "perpendicular to c": 0.089}, "O": {"c": 0.126, "perpendicular to c": 0.119}}}, "ground_state": {"method": "r²SCAN", "program": "dft", "energy_above_hull_meV_per_atom": 3, "magnetic_order": "antiferromagnetic"}, "notes_on_the_results": {"notes": ["For the interpolation, each force constant, apart from the dipoles' part, which is summed by Ewald's method, is shared among its pair's periodic images, with weights that fall as the seventh power of their distance, and the shares are then adjusted to meet Born and Huang's conditions of rotational invariance and zero stress. That leaves the modes at the superlattice's own wavevectors as they were calculated.", "The optical frequencies at Γ are without the shift of the longitudinal modes, which takes none above the highest.", "The zone's boundary is listed only where a wave doubles the cell. The softest mode there has 46% of its kinetic energy on O, 38% on Cu and 12% on S, and moves the atoms mostly along c.", "The forces are those of its calculated antiferromagnetic order at 0 K.", "The dispersion's lines are in the reciprocal axes of the conventional cell, and run from Γ up to the wave that doubles the primitive cell. A point with * is interpolated, which is least sure for the lowest branches, and can make a real mode imaginary, or an imaginary one real. At ζ = 0 the longitudinal modes have their shift for that direction.", "The remaining notes are on the crystal's structure and ground state.", "The crystal's relaxation began in space group P4_2/m with 30 atoms in the primitive cell, and didn't keep that symmetry.", "A non-collinear magnetic order, of which none was calculated, is likely to be lower.", "Without a U, the gap in r²SCAN of a compound with moments on an open d shell can be several times too narrow."]}, "run_times": {"this_property": ["r²SCAN single point, 212 runs (spin-polarised): from 30 s (60 atoms, 32 k-points) to 97 s (120 atoms, 16 k-points) on 16 vCPUs (AMD EPYC), summing to 3.9 h.", "PBEsol+U single point, 3 runs (60 atoms, spin-polarised): from 15 s (3×3×3 k-mesh) to 31 s (64 k-points) on 16 vCPUs (AMD EPYC), summing to 63 s.", "PBEsol+U search for the lowest filling of the orbitals (60 atoms, 4 k-points, spin-polarised, light settings): 54 s on 4 vCPUs (AMD EPYC).", "PBEsol+U relaxation (60 atoms, 3×3×3 k-mesh, spin-polarised, 8 steps): 41 s on 16 vCPUs (AMD EPYC).", "PBEsol+U single point with band energies, 2 runs (60 atoms, 64 k-points, spin-polarised): 59 s (bands at 29 k-points) and 64 s (bands at 25 k-points) on 16 vCPUs (AMD EPYC).", "PBEsol+U DFPT permittivity and Born charges with their ground state (60 atoms, 36 k-points, further k-points of its own for the field's response, spin-polarised): 1.7 min on 16 vCPUs (AMD EPYC).", "phonopy, phonon spectrum and thermal properties from given force constants (30 atoms): 15 s on 4 vCPUs (Intel Xeon).", "phonopy, phonon spectrum and thermal properties from given force constants (30 atoms): 40 s on 1 vCPU (Intel Xeon).", "phonopy, phonon density of states from given force constants (30 atoms): 8 s on 1 vCPU (Intel Xeon).", "phonopy, phonon dispersion from given force constants (30 atoms): 1 s on 1 vCPU (Intel Xeon).", "Together these used 64 vCPU-hours."]}}